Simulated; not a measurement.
{"material": "amorphous SiO₂/largely crystalline HfO₂ with an oxide layer of 75% Ca and 25% Mg", "family": "dipole layers between amorphous silica and largely crystalline hafnia", "design": {"dopant": "Ca", "codopant": "Mg", "share": 25}, "added_cations_1e14_per_cm2": {"Ca": 5.44, "Mg": 1.81}, "method": "Learned potentials made this structure. NEP89 quenched the two films, and PET-MAD relaxed them, and then, with every mass set to 25 u, melted the middle of the stack at 5000 K, held it at 3200 K for 4.5 ps, cooled it to 1400 K in 9 ps and then to 100 K, and relaxed it. r²SCAN at 500 eV (PAW, Γ point, dipole correction) then relaxed it for up to 12 steps, towards 0.12 eV/Å. Atoms tagged 0 stayed where the potentials put them, and those tagged 2 moved as one body. The undoped stacks' and crystalline oxides' values were calculated beforehand in the DFT code, with the same PAW files. A threshold shift is the vacuum step of a blank, which is the same stack with a layer of HfO₂, less this stack's.", "check_against_measurements": "This method missed its check: for six elements, differences between mean shifts were 0.32 V off, where 0.25 was allowed and predicting no change gives 0.44. That supports a large change's direction, and not its size. The other quantities are unchecked. No measured shift was compared for Ca.", "limits": "There is no silicon channel, gate metal or fixed charge, and the layer was put at the interface by hand. The potentials have no explicit long-range electrostatics. PET-MAD's energies favour large dipoles more than r²SCAN's do, so it probably exaggerates differences between layers. The slab's free faces can set its gap. The melt's height is fixed by an assumed volume for each oxide, which the added thickness mostly repeats.", "note": "This is one small glass. Its step scatters from glass to glass by 0.6 to 1.2 V, depending on the layer, so only the mean of many is a prediction. A state's shares are as the DFT code divides it among the atoms, and another division would give other shares.", "zero_of_the_shifts": "The blank only adds HfO₂ to HfO₂, which should shift nothing, yet its vacuum step lies 0.26 ± 0.05 V from that of the stack with no layer, for an unknown cause. So the zero of these shifts is unsure by about that much, and those from the blank were mostly more negative than the measured ones.", "threshold_shift_of_all_cells_V": {"mean": -0.756, "standard_error": 0.079, "cells": 127, "mean_from_the_stack_with_no_layer": -0.495}, "r2SCAN": {"vacuum_step_hafnia_less_silica_eV": -1.417, "slab_gap_eV": 3.914, "highest_filled_state_shares": {"O": 0.95, "Si": 0.0, "Hf": 0.04, "Ca": 0.01, "Mg": 0.0}, "lowest_empty_state_shares": {"O": 0.39, "Si": 0.0, "Hf": 0.61, "Ca": 0.0, "Mg": 0.0}, "threshold_shift_V": -0.586, "largest_force_left_eV_per_angstrom": 0.113, "dopants": {"Ca": {"effective_coordination_number": 4.99, "oxygen_bond_angstrom": 2.343, "share_of_its_oxygens_on_Si": 0.77, "share_of_its_oxygens_on_Hf": 0.41}, "Mg": {"effective_coordination_number": 4.27, "oxygen_bond_angstrom": 1.962, "share_of_its_oxygens_on_Si": 0.56, "share_of_its_oxygens_on_Hf": 0.44}}, "Si_O_Si_bridges": 39, "oxygens_on_one_Si": 18, "O_O_bonds": 0}, "structure_from_the_learned_potentials": {"cell_angstrom": [10.5, 10.5, 29.0], "elements": "O O Si O Si Si Si O O O O Si O O O O O O O Si O Si O Si O Si Si O O Si O Si O O O O O Si O O Si O Si Si O O Si O O O O Si Si O O O Si O Si O O O O O O O O Si O Si Si O Hf O O Hf O Hf O O Hf O Hf O O O O O Hf Hf O O Hf O O O O Hf O O Hf O O O O O O O Hf Hf O O O O Hf O Hf O Hf Hf O O Hf Hf Hf O O Hf O O Hf O Hf O O O O Hf O Hf O O O O O O O O O O Ca O Ca Mg Mg Ca O Ca Ca Ca", "tags": "0111000110110110100101010110110110111100010001011111101100011000100111012211111112222121122112112121121111221221212222211222112122222111221121211111111111111111", "positions_angstrom": [[1.367, 3.552, 9.184], [0.955, 5.365, 11.156], [6.72, 5.096, 9.741], [5.65, 4.682, 16.039], [2.68, 0.043, 7.389], [1.785, 3.06, 7.688], [7.221, 2.867, 6.073], [6.517, 10.385, 11.566], [8.958, 9.43, 11.156], [1.906, 1.447, 7.621], [8.256, 2.623, 12.753], [1.86, 1.246, 12.068], [5.672, 4.278, 8.776], [8.618, 8.114, 15.486], [8.32, 5.224, 16.342], [3.459, 10.0, 8.735], [5.686, 6.64, 14.176], [0.466, 3.497, 6.763], [2.461, 7.602, 8.715], [0.735, 0.806, 14.916], [6.526, 1.433, 5.672], [3.077, 7.81, 16.656], [8.234, 2.994, 7.425], [7.805, 10.369, 10.532], [9.153, 5.465, 6.695], [7.18, 4.12, 16.363], [8.372, 2.829, 11.12], [6.089, 9.77, 6.906], [8.252, 1.396, 10.39], [6.333, 10.452, 13.239], [8.081, 5.749, 9.013], [0.087, 9.338, 11.028], [9.757, 3.448, 10.661], [5.876, 3.805, 6.286], [0.13, 2.271, 14.95], [0.678, 0.242, 11.577], [6.126, 6.182, 10.722], [0.805, 3.824, 10.677], [10.291, 7.312, 8.008], [7.688, 7.738, 7.483], [4.943, 3.433, 7.596], [6.063, 1.507, 13.683], [8.811, 6.591, 7.816], [9.366, 3.856, 6.543], [3.839, 0.305, 6.241], [3.788, 8.44, 10.868], [5.399, 0.698, 6.638], [1.439, 2.85, 11.867], [0.581, 7.985, 11.753], [9.444, 6.126, 12.853], [1.902, 0.951, 13.708], [0.41, 6.441, 12.316], [7.071, 2.773, 13.84], [5.242, 8.067, 8.696], [7.245, 3.882, 10.733], [4.94, 9.669, 13.316], [3.756, 8.474, 9.267], [8.5, 3.417, 5.153], [6.584, 8.789, 8.073], [3.289, 1.05, 11.478], [1.782, 6.913, 16.863], [1.533, 9.385, 7.092], [3.312, 3.668, 7.386], [7.314, 9.8, 9.122], [6.315, 4.2, 13.585], [0.505, 9.265, 9.485], [5.182, 1.82, 7.828], [8.739, 9.677, 15.174], [7.521, 2.854, 15.411], [5.224, 5.119, 14.473], [1.046, 8.33, 8.271], [10.201, 10.103, 14.558], [8.433, 9.628, 22.312], [4.935, 0.563, 23.84], [6.892, 3.883, 17.98], [1.436, 0.348, 18.353], [1.555, 9.341, 20.143], [5.053, 5.393, 18.317], [8.422, 9.363, 20.182], [4.935, 9.303, 20.104], [10.318, 2.675, 19.729], [10.18, 5.496, 22.031], [1.428, 4.376, 22.316], [3.183, 0.24, 22.028], [3.181, 5.487, 22.022], [10.289, 9.44, 18.307], [10.183, 0.245, 22.02], [6.794, 6.517, 18.181], [1.262, 5.235, 18.003], [6.683, 6.963, 23.413], [1.431, 0.562, 23.841], [4.408, 6.943, 17.079], [5.065, 10.345, 18.232], [1.428, 3.004, 23.791], [1.63, 0.42, 16.234], [9.951, 4.045, 18.255], [4.928, 3.005, 23.794], [8.527, 5.482, 18.539], [3.18, 2.961, 21.834], [5.212, 10.02, 16.357], [6.876, 2.754, 19.776], [8.43, 5.815, 23.847], [0.831, 4.665, 16.136], [1.354, 4.147, 20.185], [1.578, 6.792, 19.62], [8.543, 1.6, 19.959], [10.181, 8.218, 21.834], [6.682, 8.217, 21.83], [6.761, 7.912, 19.764], [10.182, 6.966, 23.419], [4.932, 5.814, 23.836], [4.833, 6.711, 19.822], [10.183, 2.969, 21.833], [8.318, 4.181, 20.194], [3.183, 6.96, 23.409], [3.182, 8.213, 21.826], [10.183, 1.712, 23.414], [6.684, 0.244, 22.023], [6.683, 1.71, 23.418], [2.936, 2.908, 19.541], [3.536, 1.104, 18.678], [8.433, 0.562, 23.84], [1.432, 9.627, 22.312], [3.182, 1.71, 23.419], [10.313, 7.98, 19.664], [5.006, 3.784, 19.937], [8.431, 8.257, 23.786], [3.145, 7.985, 19.796], [4.931, 8.255, 23.784], [8.434, 3.004, 23.788], [4.931, 4.372, 22.316], [6.683, 5.492, 22.024], [8.432, 4.379, 22.318], [8.34, 0.092, 16.421], [3.222, 4.669, 18.289], [8.523, 6.87, 20.04], [1.434, 8.256, 23.785], [4.933, 9.626, 22.312], [1.637, 2.743, 18.0], [8.482, 0.086, 18.45], [1.434, 5.814, 23.842], [10.101, 1.375, 18.044], [6.677, 2.965, 21.837], [6.489, 1.201, 18.576], [3.074, 8.993, 17.92], [3.157, 8.392, 15.176], [3.731, 4.85, 14.101], [7.628, 9.878, 13.944], [10.081, 6.619, 18.073], [6.84, 9.124, 18.206], [3.655, 0.047, 14.988], [1.384, 1.464, 20.112], [10.285, 6.607, 15.446], [0.083, 2.914, 16.737], [4.455, 10.123, 11.408], [6.381, 7.971, 16.134], [1.429, 6.313, 13.558], [1.666, 4.055, 14.168], [3.535, 7.318, 13.206], [7.294, 6.226, 12.542]]}, "structure_after_r2SCAN": {"cell_angstrom": [10.5, 10.5, 29.0], "elements": "O O Si O Si Si Si O O O O Si O O O O O O O Si O Si O Si O Si Si O O Si O Si O O O O O Si O O Si O Si Si O O Si O O O O Si Si O O O Si O Si O O O O O O O O Si O Si Si O Hf O O Hf O Hf O O Hf O Hf O O O O O Hf Hf O O Hf O O O O Hf O O Hf O O O O O O O Hf Hf O O O O Hf O Hf O Hf Hf O O Hf Hf Hf O O Hf O O Hf O Hf O O O O Hf O Hf O O O O O O O O O O Ca O Ca Mg Mg Ca O Ca Ca Ca", "tags": "0111000110110110100101010110110110111100010001011111101100011000100111012211111112222121122112112121121111221221212222211222112122222111221121211111111111111111", "positions_angstrom": [[1.367, 3.552, 9.184], [1.047, 5.44, 11.111], [6.726, 5.082, 9.743], [5.833, 4.777, 15.962], [2.68, 0.043, 7.389], [1.785, 3.06, 7.688], [7.221, 2.867, 6.073], [6.606, 10.532, 11.522], [9.005, 9.486, 11.148], [1.906, 1.447, 7.621], [8.304, 2.568, 12.679], [1.959, 1.309, 11.989], [5.672, 4.278, 8.776], [8.776, 8.225, 15.386], [8.514, 5.304, 16.233], [3.459, 10.0, 8.735], [5.872, 6.728, 14.104], [0.466, 3.497, 6.763], [2.461, 7.602, 8.715], [0.894, 0.884, 14.819], [6.526, 1.433, 5.672], [3.272, 7.888, 16.562], [8.234, 2.994, 7.425], [7.877, 10.429, 10.48], [9.153, 5.465, 6.695], [7.366, 4.211, 16.268], [8.438, 2.838, 11.063], [6.089, 9.77, 6.906], [8.397, 1.428, 10.272], [6.428, 10.547, 13.192], [8.081, 5.749, 9.013], [0.137, 9.406, 11.029], [9.807, 3.55, 10.713], [5.876, 3.805, 6.286], [0.298, 2.353, 14.857], [0.748, 0.322, 11.521], [6.152, 6.165, 10.738], [0.861, 3.89, 10.675], [10.291, 7.312, 8.008], [7.688, 7.738, 7.483], [4.943, 3.433, 7.596], [6.098, 1.586, 13.67], [8.811, 6.591, 7.816], [9.366, 3.856, 6.543], [3.839, 0.305, 6.241], [3.82, 8.48, 10.868], [5.399, 0.698, 6.638], [1.536, 2.916, 11.834], [0.648, 8.073, 11.77], [9.578, 6.171, 12.849], [2.063, 1.001, 13.618], [0.527, 6.513, 12.289], [7.153, 2.823, 13.778], [5.242, 8.067, 8.696], [7.271, 3.842, 10.678], [5.058, 9.728, 13.24], [3.756, 8.474, 9.267], [8.5, 3.417, 5.153], [6.584, 8.789, 8.073], [3.362, 1.103, 11.342], [1.986, 6.987, 16.78], [1.533, 9.385, 7.092], [3.312, 3.668, 7.386], [7.314, 9.8, 9.122], [6.456, 4.276, 13.503], [0.505, 9.265, 9.485], [5.182, 1.82, 7.828], [8.893, 9.787, 15.079], [7.653, 2.925, 15.328], [5.397, 5.216, 14.4], [1.046, 8.33, 8.271], [10.348, 10.197, 14.436], [8.642, 9.716, 22.211], [5.144, 0.651, 23.738], [7.116, 3.948, 17.877], [1.632, 0.434, 18.264], [1.763, 9.436, 20.042], [5.246, 5.489, 18.228], [8.62, 9.453, 20.076], [5.138, 9.401, 20.0], [10.524, 2.768, 19.638], [10.39, 5.584, 21.929], [1.638, 4.465, 22.215], [3.392, 0.328, 21.926], [3.39, 5.575, 21.92], [10.486, 9.523, 18.21], [10.392, 0.333, 21.918], [6.994, 6.596, 18.097], [1.473, 5.308, 17.902], [6.892, 7.051, 23.311], [1.64, 0.65, 23.739], [4.608, 7.031, 16.985], [5.269, 10.442, 18.129], [1.637, 3.092, 23.689], [1.787, 0.501, 16.137], [10.152, 4.134, 18.164], [5.137, 3.093, 23.693], [8.73, 5.572, 18.446], [3.39, 3.049, 21.733], [5.409, 10.12, 16.254], [7.086, 2.843, 19.682], [8.639, 5.904, 23.745], [1.019, 4.747, 16.043], [1.563, 4.237, 20.084], [1.786, 6.891, 19.523], [8.747, 1.693, 19.862], [10.39, 8.307, 21.732], [6.891, 8.305, 21.728], [6.961, 8.002, 19.662], [10.392, 7.054, 23.317], [5.141, 5.902, 23.734], [5.024, 6.808, 19.72], [10.392, 3.057, 21.731], [8.519, 4.275, 20.097], [3.392, 7.048, 23.308], [3.391, 8.301, 21.724], [10.393, 1.8, 23.313], [6.893, 0.332, 21.921], [6.892, 1.798, 23.316], [3.15, 2.996, 19.438], [3.737, 1.204, 18.559], [8.642, 0.65, 23.739], [1.641, 9.715, 22.21], [3.392, 1.798, 23.317], [10.518, 8.064, 19.56], [5.217, 3.881, 19.845], [8.641, 8.345, 23.684], [3.349, 8.079, 19.702], [5.14, 8.343, 23.682], [8.643, 3.092, 23.686], [5.141, 4.46, 22.214], [6.892, 5.58, 21.923], [8.642, 4.467, 22.216], [8.54, 0.209, 16.334], [3.432, 4.749, 18.189], [8.73, 6.963, 19.939], [1.643, 8.344, 23.683], [5.142, 9.714, 22.21], [1.84, 2.852, 17.901], [8.681, 0.183, 18.363], [1.643, 5.903, 23.74], [10.314, 1.463, 17.962], [6.886, 3.053, 21.735], [6.684, 1.287, 18.499], [3.276, 9.072, 17.816], [3.337, 8.471, 15.084], [3.896, 4.965, 14.044], [7.748, 10.008, 13.881], [10.28, 6.708, 17.967], [7.038, 9.21, 18.101], [3.812, 0.122, 14.925], [1.594, 1.558, 20.009], [10.443, 6.695, 15.395], [0.28, 2.995, 16.644], [4.544, 10.18, 11.342], [6.563, 8.066, 16.044], [1.581, 6.388, 13.497], [1.832, 4.152, 14.085], [3.688, 7.369, 13.134], [7.448, 6.362, 12.47]]}, "run_times": ["melt and quench of 2 cells with the learned potential PET-MAD, 64 runs (160 atoms): 1,933 to 5,438 s each on 4 vCPUs (AMD EPYC, Intel Xeon).", "r²SCAN relaxation, 127 runs (160 atoms): 93 to 488 s each on 16 vCPUs (AMD EPYC, Intel Xeon).", "HSE06 single point, 4 runs (160 atoms): 426 to 916 s each on 16 vCPUs (AMD EPYC, Intel Xeon)."]}